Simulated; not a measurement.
{"formula": "PuPS4", "space_group": "P-1", "property": "effective masses", "method": {"name": "r²SCAN+rVV10 without spin–orbit coupling or phonons, as the bare bands' conductivity masses, averaged over each edge's carriers at 300 K", "program": "The DFT code and BoltzTraP2 26.3.1"}, "notes": ["A carrier's mass is the harmonic mean over directions.", "The distance to the next band is the least at one k-point, among the states within 0.1 eV of the edge.", "A density-of-states mass is that of one band with both spins which would hold as many carriers.", "The moments are held in their order, which a real crystal may have lost at 300 K. Another order, even of nearly the same energy, can halve or double a heavy mass.", "Values are capped at 50 mₑ. A heavier mass is only rough, and the interpolation's noise can make it far too light.", "In reality an actinide's 5f bands are much changed by spin–orbit coupling and by correlation, which are left out, so the figures for any edge that is made of them are only a rough guide.", "Coordinates of k are in the reciprocal axes of the conventional cell.", "The remaining notes are on the crystal's structure and ground state.", "A partly filled 5f shell has several states in r²SCAN, and a calculation can end in one that is up to 0.1 eV per atom above the lowest, with another gap and another ranking of the magnetic orders.", "r²SCAN puts the filled 5f levels of plutonium too high and the empty ones too low, so the real gap may be much wider than r²SCAN's.", "With spin–orbit coupling a gap in r²SCAN+rVV10 is usually too narrow, so it needn't be nearer the real one than the gap without.", "r²SCAN+rVV10 can choose the wrong magnetic order, or give one to a crystal that really has none."], "caution": "Some of these results are doubtful; see the notes after them.", "values": {"electron_mass_mₑ": 8.1, "electron_masses_by_direction_mₑ": {"at 3° from [1−10]": 3.0, "at 3° from [110]": 32, "at 2° from the normal to the ab plane": "over 50"}, "electron_mass_within_layers_mₑ": 5.4, "electron_density_of_states_mass_mₑ": 7.9, "effective_density_of_conduction_states_at_300_K_per_cm3": 5.6e+20, "conduction_bottom_at": "zone-boundary point k = (0, 0, 0.5)", "distance_to_the_next_conduction_band_of_its_spin_eV": 0.04, "distance_to_the_conduction_bottom_of_the_other_spin_eV": 0.97, "hole_mass_mₑ": 17, "hole_masses_by_direction_mₑ": {"at 22° from [11−1]": 14, "at 2° from [1−1−1]": 18, "at 5° from [101]": 21}, "hole_mass_within_layers_mₑ": 17, "hole_density_of_states_mass_mₑ": 11, "effective_density_of_valence_states_at_300_K_per_cm3": 9.3e+20, "valence_top_at": "zone-boundary point k = (0.5, 0, 0.5)", "distance_to_the_next_valence_band_of_its_spin_eV": 0.01, "distance_to_the_valence_top_of_the_other_spin_eV": 1.05}, "structure": {"cell": {"a": 6.542, "b": 6.509, "c": 6.857, "alpha": 86.42, "beta": 86.75, "gamma": 84.39}, "sites": [["Pu", "2i", 0.2169, 0.214, 0.0672], ["P", "2i", 0.2951, 0.7576, 0.7876], ["S", "2i", 0.0973, 0.0182, 0.7359], ["S", "2i", 0.1146, 0.5223, 0.7543], ["S", "2i", 0.3669, 0.7595, 0.079], ["S", "2i", 0.4489, 0.2578, 0.3871]], "relaxed_in": "r²SCAN+rVV10", "starting_structure": "a calculated one from the Alexandria database"}, "ground_state": {"method": "r²SCAN+rVV10", "program": "dft", "energy_above_hull_meV_per_atom": 5, "magnetic_order": "ferromagnetic", "kind_of_order_is_decided_in_this_method": false}, "notes_on_the_results": {"notes": ["The conduction band comes within 0.02 eV of its bottom at Γ too.", "Electrons, whose edge lies at the zone-boundary point k = (0, 0, 0.5): 2.96 mₑ at 3° from [1−10], 32.0 at 3° from [110] and 530 at 2° from the normal to the ab plane, with a harmonic mean of 8.09. Within the layers the mass runs from 2.96 mₑ at 3° from [1−10] to 32.0 at 3° from [110], with a harmonic mean of 5.42. Their band comes within 0.02 eV of that edge at Γ, where the gap counts as direct. Their density-of-states mass, that of one band with both spins which would hold as many carriers as all their valleys do, is 7.90 mₑ. At the edge's own wavevector, the next band of its spin lies 0.25 eV higher. Among the states within 0.1 eV of the edge, that vertical distance falls to about 0.04 eV. The other spin's edge lies about 0.97 eV higher.", "The valence band comes within 0.02 eV of its top at Γ too.", "The gap of these bands, 0.71 eV, is well under HSE06's, 2.71, so their edges may be other states than the real ones, or have other shapes.", "The remaining notes are on the crystal's structure and ground state.", "The crystal lies 5 meV per atom above another structure of this formula, one built by analogy with a form of LuPS₄, in space group P2_1/c.", "The ground state's moments on plutonium are the spins alone, without the orbital moments that spin–orbit coupling brings. The real moments on plutonium, and their order, may be quite different, or they may vanish.", "The magnetic order is undecided, since the lowest states are too close to rank with confidence."], "on_the_method": {"known_error": "We have no test on magnets or on bands as narrow as its electrons' and holes', whose masses depend strongly on the functional, and whose real carriers often hop as small polarons."}}, "run_times": {"this_property": ["r²SCAN+rVV10 single point with band energies, 5 runs (12 atoms, 160 k-points, spin-polarised): from 47 s (bands at 47 k-points) to 2.4 min (bands at 320 k-points) on 16 vCPUs, summing to 8.8 min.", "BoltzTraP2, band interpolation and Boltzmann transport (12 atoms, 9 bands, 416 irreducible k-points): 10 s on 4 vCPUs (AMD EPYC).", "Together these used 2.4 vCPU-hours."]}}